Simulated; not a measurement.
{"formula": "Ta4Nb2In3C3", "space_group": "C2/c", "property": "relaxed structure and formation energy", "method": {"name": "r²SCAN", "program": "dft", "known_error": "On alloys and other crystals with few anions or none in our tests, it missed measured formation enthalpies by 0.05 eV per atom and volumes by 1.5% on average. Its competing phases and elements may have used any of our builds. Put on one zero, their energies agreed within 0.13 meV per atom in nine of ten, but about one magnetic run in fifty ended in another state."}, "notes": ["A learned potential took the relaxation's first steps, and DFT finished it. No distortion of lower symmetry was looked for, except any that an order of spins or orbitals brings, so the crystal may be unstable against one.", "The values with spin–orbit coupling rest on a further run, with no atom moved. All the others leave it out.", "The hull is built from a list of measured and predicted phases of these elements, in the same method. Most of those were relaxed by a learned potential and then loosely by DFT, which in a few left the potential's cell as it was.", "In our tests the cohesive energies of 22 transition metals missed by 0.4 eV per atom on average, and a compound carries its elements' errors in proportion.", "The states at the Fermi level are averaged over about 0.1 eV.", "A label such as Ta1 counts that element's sites, in the structure's order.", "Our list of phases has no other structure of this formula, so none was compared."], "values": {"formation_energy_eV_per_atom": -0.489, "energy_above_hull_meV_per_atom": 35, "cohesive_energy_eV_per_atom": 6.72, "band_gap_eV": 0.0, "states_at_fermi_level_per_eV_per_atom": 0.41, "unenhanced_sommerfeld_coefficient_mJ_per_K2_per_mol_of_atoms": 0.96, "density_g_per_cm3": 11.43, "volume_Å3_per_atom": 15.62, "magnetic_order": "none", "formation_energy_with_spin_orbit_eV_per_atom": -0.492, "band_gap_with_spin_orbit_eV": 0.0, "states_at_fermi_level_with_spin_orbit_per_eV_per_atom": 0.42, "dimensions_of_bonding": 3, "is_polar": false, "nearest_neighbours_Å": {"Ta–C": 2.17, "Nb–C": 2.2, "Nb–In": 3.01}, "neighbours": {"Ta1 and Ta2": "3 C at 2.17 to 2.18 Å, 5 Ta at 3.01 to 3.17 Å, 4 Nb at 3.02 to 3.17 Å and 3 In at 3.02 to 3.03 Å", "Nb": "3 C at 2.20 Å, 3 In (1 at 3.01 and 2 at 3.02 Å), 8 Ta (2 at 3.02, 2 at 3.14 and 4 at 3.17 Å) and 1 Nb at 3.02 Å", "In1 and In2": "2 Nb at 3.01 to 3.02 Å, 4 Ta at 3.02 to 3.03 Å and 6 In at 3.15 to 3.18 Å [anticuboctahedron]", "C1 and C2": "4 Ta at 2.17 to 2.18 Å and 2 Nb at 2.20 Å [CTa₄Nb₂ octahedron, angles 87 to 94°]"}, "lowest_mixture_of_other_formulas": [{"formula": "Ta2C", "space_group": "P-3m1", "share_of_atoms": 0.5, "formation_energy_eV_per_atom": -0.698, "structure_is_from": "the Materials Project"}, {"formula": "Nb2InC", "space_group": "P6_3/mmc", "share_of_atoms": 0.333, "formation_energy_eV_per_atom": -0.525, "structure_is_from": "the Materials Project"}, {"formula": "In", "share_of_atoms": 0.167}], "energy_above_that_mixture_meV_per_atom": 35}, "structure": {"cell": {"a": 9.48, "b": 5.473, "c": 14.787, "beta": 102.33}, "sites": [["Ta", "8f", 0.1108, 0.0856, 0.0826], ["Ta", "8f", 0.2236, 0.0821, 0.4174], ["Nb", "8f", 0.0541, 0.4178, 0.9159], ["In", "4e", 0, 0.9185, 0.25], ["In", "8f", 0.1678, 0.4157, 0.2506], ["C", "4c", 0.25, 0.25, 0], ["C", "8f", 0.0846, 0.2465, 0.5]], "relaxed_in": "r²SCAN", "before_relaxation": {"source": "a calculated one from the Open Quantum Materials Database", "space_group": "C2/c", "cell": {"a": 9.546, "b": 5.51, "c": 14.832, "beta": 102.4}, "sites": [["Ta", "8f", 0.1108, 0.0857, 0.0823], ["Ta", "8f", 0.2237, 0.0822, 0.4176], ["Nb", "8f", 0.0541, 0.4178, 0.9161], ["In", "4e", 0, 0.9187, 0.25], ["In", "8f", 0.1675, 0.4167, 0.2505], ["C", "4c", 0.25, 0.25, 0], ["C", "8f", 0.0847, 0.2459, 0.5]]}}, "notes_on_the_results": {"notes": ["Through its 3 C, each Ta shares edges with 2 Ta and 1 Nb, and corners with 5 Ta (Ta–C–Ta 92 to 180°) and 4 Nb. Through its 3 C, Nb shares edges with 2 Ta and 1 Nb, and corners with 8 Ta and 1 Nb (Nb–C–Nb 180°). That count leaves out In.", "The formation energy is relative to bcc Ta, bcc Nb, tetragonal In and graphite.", "No lower state came from starting with parallel or opposed spins."]}, "run_times": {"relaxation_and_ground_state": ["The learned potential PET-MAD, first guess at the structure, which DFT may not use (24 atoms): 16 s on 4 vCPUs (AMD EPYC).", "r²SCAN single point, 11 runs: from 5 s (24 atoms, 96 k-points, light settings) to 49 s (48 atoms, 48 k-points, spin-polarised, light settings) on 16 vCPUs, summing to 4.3 min.", "r²SCAN relaxation, 2 runs (24 atoms): 13 s (110 k-points, 5 steps) and 21 s (243 k-points, 4 steps) on 16 vCPUs (AMD EPYC).", "r²SCAN single point with band energies (24 atoms, 120 k-points, bands at 164 k-points): 62 s on 16 vCPUs (Intel Xeon).", "r²SCAN single point with density of states (24 atoms, 54 k-points, 432-point k-mesh for the density of states): 23 s on 16 vCPUs (Intel Xeon).", "r²SCAN+SOC single point with density of states (24 atoms, 54 k-points, 432-point k-mesh for the density of states): 82 s on 16 vCPUs (Intel Xeon).", "Together these used 2.1 vCPU-hours."]}}